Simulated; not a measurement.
{"formula": "Pb2MnO4", "space_group": "P-42_1c", "property": "the band gap in LAK, TASK, mTASK or HLE17, semilocal stand-ins for a hybrid", "method": {"name": "a meta-GGA made for gaps, starting from the crystal as relaxed in r²SCAN+U (U = 1.7 eV on Mn)", "program": "VASP 6.6.1", "settings": {"functional": "HLE17"}, "run_in": "HLE17", "in_general": "Each meta-GGA is self-consistent on the ground state's structure and magnetic order, without spin–orbit coupling. Against measured gaps, our mean signed errors for s–p semiconductors and for insulators over 4.5 eV were: TASK +0.1 and −0.5 eV, mTASK +0.4 and +0.5, LAK −0.2 and −2.4, HLE17 −0.3 and −1.7, and r²SCAN −0.6 and −2.5. All were low for oxides with empty d shells, and TASK averaged −0.7 in oxides and fluorides. VASP gives the levels, and our own scripts find the band edges. Any check in GPAW calls Libxc through a wrapper of our own for LAK and HLE17, and makes some of its PAW files afresh.", "caveats": ["HLE17's authors scaled its exchange and correlation empirically, partly to match semiconductors' measured band gaps, and this crystal may have been among those used."]}, "values": {"band_gap_in_HLE17_in_eV": 1.43, "excess_of_the_least_direct_gap_over_the_band_gap_in_HLE17_in_eV": 0.08}, "structure": {"cell": {"a": 12.909, "c": 5.135}, "sites": [["Pb", "8e", 0.0015, 0.3292, 0.2052], ["Pb", "8e", 0.0771, 0.124, 0.7551], ["Mn", "8e", 0.1969, 0.7735, 0.7629], ["O", "8e", 0.0614, 0.7746, 0.9006], ["O", "8e", 0.0862, 0.1889, 0.3444], ["O", "8e", 0.1443, 0.7228, 0.4357], ["O", "8e", 0.1733, 0.2579, 0.9227]], "relaxed_in": "r²SCAN+U (U = 1.7 eV on Mn)", "starting_structure": "a measured one from the Crystallography Open Database"}, "notes_on_the_results": {"notes": ["Band gap in HLE17, by VASP, on the structure and in the magnetic order that r²SCAN+U gave: 1.43 eV, indirect. The least direct gap is 1.51 eV. That is in the zone of the magnetic cell, which is twice as large as the crystal's primitive cell and folds its bands.", "Band gap in r²SCAN+U itself, by our DFT code in the ground state: 1.68 eV, indirect.", "Moments within atomic spheres in HLE17: Mn 2.75 μB (r²SCAN+U has 2.61)."]}, "run_times": {"this_calculation": ["VASP, HLE17 ground state and band-edge search, including its r²SCAN start (112 atoms, 6 k-points, spin-polarised): 15 h on 60 vCPUs (AMD EPYC)."]}}